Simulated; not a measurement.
{"material": "Fe₃Pt on GaN(0001)", "family": "contacts to nitride semiconductors", "design": {"semiconductor": "GaN", "face": "(0001)", "contact": "Fe3Pt"}, "name": "Fe₃Pt on GaN(0001)", "semiconductor": "GaN", "semiconductor_face": "(0001)", "contact": "Fe3Pt", "contact_structure": "relaxed from COD 1523353", "contact_space_group": "Pm-3m", "spin": "collinear, started from parallel moments", "terminating_element": null, "segregated_element": null, "method": "Periodic cells of alternating semiconductor and contact, each with two interfaces and its own orientation of the contact, which takes the strain. The learned potential PET-MAD chose each cell's endings and arrangement. Our DFT code then relaxed all but the semiconductor's middle in r²SCAN (PAW, 480 eV). That build's own runs of the bulk crystals set its energies and levels against tables of the crystals' lattices, energies of formation and HSE06 band edges. Those tables and the comparison with measurements were made beforehand, with older builds of our DFT code. A barrier joins r²SCAN's Fermi level to the bulk's HSE06 band edges through the electrostatic potential in that middle, with spin–orbit coupling in the valence edge. It is the named face's, and the interface energy is the mean of that face's and the opposite one's. The interface energy is against the bulk semiconductor and the strained contact, whose strain energy is r²SCAN's, at the chemical potentials given, which are in the middle of any range that is left free, and against the pure element for any added atoms. What any stress in that crystal adds to their difference is taken out. The comparison with measurements doesn't test that strain energy. The interface energy with no reservoir has each cell at the potentials that favour it least, of those that the two crystals allow. A relaxation has settled once its forces are under 0.12 eV/Å and the next step promises under 0.03 eV, or once they are under 0.35 eV/Å and two steps have gained under 0.03 eV.", "check_against_measurements": {"summary": "This method failed its comparison with measurements on such contacts. Against published electron barriers of 13 contacts on GaN and AlN, it was 1.16 eV off (root mean square), though studies of n-type and p-type layers differ by more than that among themselves. Within one study, the difference between two contacts was 1.00 eV off, which is worse than the 0.42 eV of predicting none. AlGaN₂, BN, most compounds and interface energies are unchecked. That comparison came before the search was made to favour stoichiometric faces, and a rerun of most of its cases was still worse than predicting none. The calculated gaps of GaN and AlN are 3.15 and 5.61 eV, against a measured 3.43 (Liu et al., MRS Proceedings) and 6.02 (Physical Review B 82, 075208, 2010). So these values are this method's, and aren't known to be a real contact's.", "properties": {}}, "notes": ["with one cell, the barrier is that of the arrangement found, and another search could give a different one", "on this polar face the barrier is rough, as the potential's slope in the semiconductor's middle is followed in a straight line to the face", "every interface is clean and at 0 K; the search lets the outer 3 to 4 Å of each crystal mix, which for a reactive metal can take up most or all of the contact, as that may be only 11 Å thick", "the search is short and can miss the lowest arrangement, and the barriers have no image lowering or band bending", "the k-mesh is shifted to leave out the zone's centre, so states at a band's very edge aren't sampled; a negative barrier means that the Fermi level lies in the band, and its size is rough", "VASP supplied the band edges' small steps from the k-mesh to the true extrema, and the spin–orbit shift", "in choosing the cells, any more or less N than a stoichiometric face has was priced at whichever end of the semiconductor's range of chemical potentials favours it least", "the search could add or remove outer atoms, so the element that meets the contact needn't be the one that usually ends this face"], "electron_barrier_eV": 1.4, "hole_barrier_eV": 1.75, "hse06_band_gap_eV": 3.15, "interface_energy_J_per_m2": 1.54, "interface_energy_with_no_reservoir_J_per_m2": 1.73, "values_are": "means over the cells", "cells_without_a_result": 0, "barrier_standard_error_eV": 0.27, "barrier_standard_error_is": "from the 0.27 eV by which such a contact's cells usually scatter", "chemical_potentials_against_the_elements_eV": {"Ga": -0.65, "N": -0.65, "Fe": -0.1, "Pt": -0.31}, "cells": [{"contact_face": "(100)", "contact_strains_percent": [4.2, 0.3], "area_angstrom2": 44.0, "formula": "Fe38Ga45N45Pt16", "electron_barrier_eV": 1.4, "hole_barrier_eV": 1.75, "interface_energy_J_per_m2": 1.54, "rough_electron_barrier_at_the_opposite_face_eV": 1.35, "k_mesh": [6, 4, 1], "largest_force_eV_per_angstrom": 0.118, "relaxation_settled": true, "thickest_mixed_layer_angstrom": 0.0, "contact_atoms": 54, "contact_atoms_over_3.6_angstrom_from_the_semiconductors": 42, "structure_from_the_learned_potential": {"lattice_angstrom": [[0.0, 5.523, 0.0], [-7.971, -2.761, 0.0], [-1.847, -2.384, 38.658]], "species": ["Fe", "Fe", "Fe", "Fe", "Fe", "Fe", "Fe", "Pt", "Pt", "Fe", "Pt", "Fe", "N", "N", "N", "N", "N", "Ga", "Ga", "Ga", "Ga", "Ga", "N", "N", "N", "N", "N", "Ga", "Ga", "Ga", "Ga", "Ga", "N", "N", "N", "N", "N", "Ga", "Ga", "Ga", "Ga", "Ga", "N", "N", "N", "N", "N", "Ga", "Ga", "Ga", "Ga", "Ga", "N", "N", "N", "N", "N", "Ga", "Ga", "Ga", "Ga", "Ga", "N", "N", "N", "N", "N", "Ga", "Ga", "Ga", "Ga", "Ga", "N", "N", "N", "N", "N", "Ga", "Ga", "Ga", "Ga", "Ga", "N", "N", "N", "N", "N", "Ga", "Ga", "Ga", "Ga", "Ga", "N", "N", "N", "N", "Ga", "Ga", "Ga", "Ga", "Ga", "N", "Fe", "Pt", "Pt", "Pt", "Fe", "Pt", "Fe", "Fe", "Fe", "Fe", "Fe", "Fe", "Pt", "Pt", "Pt", "Fe", "Fe", "Fe", "Fe", "Fe", "Fe", "Fe", "Fe", "Fe", "Pt", "Pt", "Pt", "Fe", "Fe", "Fe", "Fe", "Fe", "Fe", "Fe", "Fe", "Fe", "Pt", "Pt", "Pt", "Fe", "Fe", "Fe"], "cartesian_positions_angstrom": [[-6.343, 1.66, -14.211], [-3.177, 1.672, -14.332], [-3.186, 3.954, -14.295], [-6.33, -1.556, -14.166], [-0.776, 4.288, -14.099], [-0.774, 1.314, -14.094], [-4.778, 0.063, -13.431], [-4.719, 2.76, -12.679], [-7.286, 0.055, -12.609], [-1.965, 2.802, -12.652], [-2.371, 0.052, -12.622], [-7.589, 2.8, -12.573], [-1.639, 2.757, -10.729], [-7.917, 2.756, -10.69], [-6.411, 0.006, -10.661], [-3.148, 0.005, -10.645], [-4.773, 2.752, -10.612], [-4.78, -0.903, -10.119], [-1.559, 4.578, -10.055], [-0.033, 1.828, -10.051], [-3.184, 1.831, -10.028], [-6.356, 1.826, -10.025], [-4.782, -0.91, -8.132], [-1.58, 4.597, -8.1], [-0.01, 1.839, -8.099], [-3.183, 1.844, -8.08], [-6.374, 1.842, -8.08], [-3.188, -0.004, -7.469], [-4.779, 2.776, -7.464], [-6.373, -0.004, -7.466], [-7.969, -2.761, -7.45], [-1.592, 2.763, -7.444], [-6.375, -0.002, -5.513], [-3.187, -0.002, -5.514], [-4.781, 2.766, -5.511], [0.0, 0.001, -5.503], [-1.592, 2.762, -5.5], [0.003, 1.842, -4.865], [-4.78, -0.919, -4.868], [-6.374, 1.841, -4.87], [-1.594, 4.604, -4.866], [-3.189, 1.84, -4.87], [-0.0, 1.841, -2.917], [-4.783, -0.92, -2.917], [-6.377, 1.841, -2.917], [-1.594, 4.602, -2.917], [-3.188, 1.841, -2.917], [-6.377, -0.0, -2.277], [-3.188, -0.0, -2.277], [-4.783, 2.761, -2.277], [0.0, 0.0, -2.277], [-1.594, 2.761, -2.277], [-6.377, -0.0, -0.32], [-3.188, -0.0, -0.32], [-4.783, 2.761, -0.32], [0.0, 0.0, -0.32], [-1.594, 2.761, -0.32], [-0.0, 1.841, 0.32], [-4.783, -0.92, 0.32], [-6.377, 1.841, 0.32], [-1.594, 4.602, 0.32], [-3.188, 1.841, 0.32], [-0.0, 1.841, 2.277], [-4.783, -0.92, 2.277], [-6.377, 1.841, 2.277], [-1.594, 4.602, 2.277], [-3.188, 1.841, 2.277], [-6.377, -0.0, 2.917], [-3.188, -0.0, 2.917], [-4.783, 2.761, 2.917], [0.0, 0.0, 2.917], [-1.594, 2.761, 2.917], [-6.379, -0.004, 4.871], [-3.187, -0.0, 4.876], [-4.783, 2.759, 4.873], [-0.002, 0.0, 4.874], [-1.596, 2.762, 4.872], [-0.003, 1.841, 5.508], [-4.783, -0.92, 5.502], [-6.379, 1.838, 5.502], [-1.594, 4.6, 5.513], [-3.186, 1.842, 5.509], [-6.383, 1.833, 7.456], [-4.786, -0.924, 7.456], [-7.978, -0.922, 7.467], [-3.182, 1.844, 7.47], [-1.596, 4.597, 7.474], [-1.59, 2.762, 8.12], [-4.79, 2.756, 8.08], [-6.381, -0.007, 8.093], [-3.195, 0.0, 8.087], [-7.97, 2.762, 8.096], [-4.81, 2.746, 10.027], [-6.376, -0.023, 10.049], [-7.965, 2.761, 10.044], [-3.195, 0.004, 10.041], [-1.598, 4.639, 10.737], [-3.204, 1.843, 10.744], [-6.389, 1.836, 10.74], [-7.957, -0.945, 10.803], [-4.781, -0.932, 10.733], [-1.588, 2.762, 10.108], [-1.418, 3.235, 12.997], [-3.996, 3.235, 12.86], [-6.721, 0.453, 12.937], [-1.405, 0.465, 12.98], [-3.918, 0.44, 13.038], [-6.7, 3.204, 13.202], [-2.701, 4.476, 14.535], [-2.662, 1.97, 14.555], [-0.288, 4.365, 14.6], [-0.266, 2.043, 14.644], [-5.11, 1.63, 14.486], [-5.141, -0.746, 14.547], [-4.083, 3.188, 16.263], [-1.431, 0.428, 16.205], [-6.655, 0.492, 16.156], [-4.072, 0.536, 16.272], [-1.405, 3.23, 16.534], [-6.721, 3.224, 15.996], [-2.906, 4.797, 17.915], [0.17, 1.662, 17.75], [-5.315, 1.677, 17.934], [-5.31, -0.765, 17.883], [-2.883, 1.65, 17.939], [0.204, 4.794, 17.798], [-4.065, 3.229, 19.503], [-1.306, 0.454, 19.434], [-6.762, 0.411, 19.562], [-4.088, 0.45, 19.734], [-1.382, 3.237, 19.126], [-6.702, 3.304, 19.485], [-2.458, 4.415, 21.039], [0.016, 1.657, 21.223], [-5.542, 2.029, 21.166], [-5.524, -1.132, 21.221], [-2.436, 2.015, 21.044], [0.023, 4.75, 21.18], [-3.936, 3.172, 22.738], [-1.443, 0.41, 22.85], [-6.681, 0.463, 22.784], [-4.025, 0.467, 22.328], [-1.333, 3.252, 22.688], [-6.716, 3.185, 22.904]]}, "structure_relaxed_in_r2scan": {"lattice_angstrom": [[0.0, 5.523, 0.0], [-7.971, -2.761, 0.0], [-0.891, -2.489, 40.152]], "species": ["Fe", "Fe", "Fe", "Fe", "Fe", "Fe", "Fe", "Pt", "Pt", "Fe", "Pt", "Fe", "N", "N", "N", "N", "N", "Ga", "Ga", "Ga", "Ga", "Ga", "N", "N", "N", "N", "N", "Ga", "Ga", "Ga", "Ga", "Ga", "N", "N", "N", "N", "N", "Ga", "Ga", "Ga", "Ga", "Ga", "N", "N", "N", "N", "N", "Ga", "Ga", "Ga", "Ga", "Ga", "N", "N", "N", "N", "N", "Ga", "Ga", "Ga", "Ga", "Ga", "N", "N", "N", "N", "N", "Ga", "Ga", "Ga", "Ga", "Ga", "N", "N", "N", "N", "N", "Ga", "Ga", "Ga", "Ga", "Ga", "N", "N", "N", "N", "N", "Ga", "Ga", "Ga", "Ga", "Ga", "N", "N", "N", "N", "Ga", "Ga", "Ga", "Ga", "Ga", "N", "Fe", "Pt", "Pt", "Pt", "Fe", "Pt", "Fe", "Fe", "Fe", "Fe", "Fe", "Fe", "Pt", "Pt", "Pt", "Fe", "Fe", "Fe", "Fe", "Fe", "Fe", "Fe", "Fe", "Fe", "Pt", "Pt", "Pt", "Fe", "Fe", "Fe", "Fe", "Fe", "Fe", "Fe", "Fe", "Fe", "Pt", "Pt", "Pt", "Fe", "Fe", "Fe"], "cartesian_positions_angstrom": [[-6.033, 1.447, -14.562], [-3.478, 1.46, -14.537], [-3.466, 4.165, -14.547], [-6.031, -1.324, -14.557], [-0.735, 4.197, -14.561], [-0.742, 1.431, -14.554], [-4.573, 0.082, -12.517], [-4.697, 2.83, -12.743], [-7.2, 0.059, -12.817], [-1.854, 2.804, -12.586], [-2.047, 0.037, -12.885], [-7.396, 2.815, -12.539], [-1.619, 2.756, -10.666], [-7.932, 2.76, -10.673], [-6.356, 0.006, -10.716], [-3.242, 0.012, -10.753], [-4.784, 2.747, -10.615], [-4.795, -0.961, -10.017], [-1.609, 4.617, -10.116], [0.007, 1.85, -10.081], [-3.201, 1.821, -10.045], [-6.358, 1.811, -10.024], [-4.786, -0.918, -8.076], [-1.601, 4.611, -8.135], [0.0, 1.847, -8.112], [-3.189, 1.833, -8.086], [-6.381, 1.836, -8.074], [-3.182, -0.002, -7.456], [-4.782, 2.754, -7.45], [-6.386, -0.003, -7.447], [-7.981, -2.756, -7.476], [-1.594, 2.77, -7.48], [-6.378, -0.004, -5.499], [-3.187, 0.001, -5.506], [-4.784, 2.762, -5.501], [-0.004, -0.001, -5.516], [-1.595, 2.766, -5.517], [-0.005, 1.839, -4.872], [-4.781, -0.919, -4.867], [-6.381, 1.841, -4.871], [-1.595, 4.602, -4.87], [-3.187, 1.843, -4.871], [0.0, 1.841, -2.917], [-4.783, -0.92, -2.917], [-6.377, 1.841, -2.917], [-1.594, 4.602, -2.917], [-3.188, 1.841, -2.917], [-6.377, 0.0, -2.277], [-3.188, 0.0, -2.277], [-4.783, 2.761, -2.277], [0.0, 0.0, -2.277], [-1.594, 2.761, -2.277], [-6.377, 0.0, -0.32], [-3.188, 0.0, -0.32], [-4.783, 2.761, -0.32], [0.0, 0.0, -0.32], [-1.594, 2.761, -0.32], [0.0, 1.841, 0.32], [-4.783, -0.92, 0.32], [-6.377, 1.841, 0.32], [-1.594, 4.602, 0.32], [-3.188, 1.841, 0.32], [0.0, 1.841, 2.277], [-4.783, -0.92, 2.277], [-6.377, 1.841, 2.277], [-1.594, 4.602, 2.277], [-3.188, 1.841, 2.277], [-6.377, 0.0, 2.917], [-3.188, 0.0, 2.917], [-4.783, 2.761, 2.917], [0.0, 0.0, 2.917], [-1.594, 2.761, 2.917], [-6.376, -0.004, 4.865], [-3.185, 0.002, 4.87], [-4.778, 2.76, 4.873], [-0.004, -0.001, 4.872], [-1.594, 2.763, 4.87], [-0.001, 1.843, 5.507], [-4.778, -0.917, 5.505], [-6.377, 1.837, 5.5], [-1.599, 4.599, 5.519], [-3.18, 1.838, 5.518], [-6.377, 1.833, 7.447], [-4.778, -0.915, 7.456], [-7.971, -0.918, 7.459], [-3.17, 1.836, 7.476], [-1.606, 4.598, 7.48], [-1.578, 2.762, 8.134], [-4.78, 2.76, 8.072], [-6.375, -0.006, 8.096], [-3.199, -0.001, 8.133], [-7.97, 2.761, 8.084], [-4.786, 2.74, 9.997], [-6.371, -0.033, 10.051], [-7.963, 2.746, 10.018], [-3.212, -0.004, 10.116], [-1.586, 4.63, 10.758], [-3.192, 1.869, 10.738], [-6.371, 1.836, 10.706], [-7.933, -0.977, 10.801], [-4.81, -0.994, 10.787], [-1.561, 2.761, 10.115], [-1.099, 3.069, 13.07], [-3.602, 3.122, 12.945], [-6.364, 0.337, 12.898], [-1.1, 0.335, 12.981], [-3.71, 0.318, 13.017], [-6.337, 3.141, 12.96], [-2.272, 4.471, 14.798], [-2.331, 1.691, 14.801], [0.4, 4.462, 14.734], [0.35, 1.768, 14.781], [-4.954, 1.755, 14.701], [-4.921, -1.023, 14.743], [-3.545, 3.095, 16.569], [-0.853, 0.328, 16.556], [-6.156, 0.351, 16.541], [-3.53, 0.333, 16.587], [-0.87, 3.09, 16.588], [-6.181, 3.118, 16.582], [-2.101, 4.463, 18.353], [0.565, 1.727, 18.346], [-4.766, 1.723, 18.375], [-4.759, -1.043, 18.377], [-2.109, 1.71, 18.352], [0.565, 4.47, 18.344], [-3.336, 3.094, 20.169], [-0.681, 0.331, 20.144], [-5.996, 0.336, 20.164], [-3.329, 0.334, 20.136], [-0.686, 3.088, 20.12], [-5.998, 3.092, 20.129], [-1.905, 4.48, 21.962], [0.746, 1.711, 21.942], [-4.565, 1.716, 21.952], [-4.557, -1.047, 21.949], [-1.905, 1.706, 21.962], [0.734, 4.461, 21.947], [-3.125, 3.093, 23.78], [-0.443, 0.327, 23.768], [-5.776, 0.329, 23.743], [-3.111, 0.33, 23.774], [-0.468, 3.089, 23.766], [-5.77, 3.092, 23.738]]}}], "notes_on_the_results": {"notes": ["the search could add or remove atoms at the chemical potentials given, as if from a reservoir, and the interface energy includes what that gained; had the two crystals been their only source, with pure elements left over, the same cells would give 1.73 J/m², or less if those elements reacted in turn", "the learned potential has this contact's own cell up to 5% from r²SCAN's, so its choice of cells is less sure", "the learned potential has no spin; in r²SCAN the moments were started parallel, and some may have turned over; no other start was tried, though another order may lie lower, and the real crystal may be antiferromagnetic or nonmagnetic"]}, "run_times": ["structure search with the learned potential PET-MAD, 2 runs (78 to 144 atoms): 332 to 586 s each on 16 vCPUs (AMD EPYC, Intel Xeon).", "r²SCAN relaxation in our DFT code (144 atoms): 3,818 s on 16 vCPUs (Intel Xeon).", "r²SCAN relaxation of a contact's cell in our DFT code, 2 runs (144 atoms): 263 to 894 s each on 32 vCPUs (AMD EPYC).", "r²SCAN single point of a contact's cell in our DFT code (144 atoms): 213 s on 60 vCPUs (AMD EPYC).", "r²SCAN single point of the bulk semiconductor in our DFT code (4 atoms): 16 s on 16 vCPUs (Intel Xeon).", "r²SCAN single points of the bulk references in our DFT code, 4 runs (1 to 4 atoms): 3 to 21 s each on 8 vCPUs (AMD EPYC, Intel Xeon).", "r²SCAN single points of the bulk references in our DFT code, 2 runs (1 to 4 atoms): 4 to 7 s each on 16 vCPUs (AMD EPYC).", "r²SCAN relaxation of the bulk contact, strained and unstrained, in our DFT code (4 atoms): 183 s on 4 vCPUs (Intel Xeon)."]}